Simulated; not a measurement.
{"formula": "Mo2CrSi", "space_group": "P4_2/mmc", "property": "orbital make-up of the electronic states", "method": {"name": "r²SCAN, with Löwdin's projections of the states", "program": "our DFT code", "known_error": "In our tests on 61 crystals, our DFT code and VASP agreed within 0.05 eV on a centre and 1 point on a share nine times in ten, but another choice of orbitals often changes a share by 10 to 60% of itself, and typically moves a centre by 0.1 eV, or by 0.3 for an early metal's d and 0.7 for a metal's p."}, "notes": ["Our DFT code projects the states on free atoms' orbitals, made orthogonal by Löwdin's method, and our own script averages over energy, so counts and shares are approximate.", "A shell's centre is the mean energy of the middle 80% of its filled states, over all its element's atoms, and its marks are the means around their 10% and 90% points. Its count includes its share of the bonds, so a formally empty shell has one too.", "Energies are from the Fermi level, and states are counted down to −17 eV. A shell may have gaps between its marks, so its centre is a mean and needn't be a level. Weight in a distant band can pull a mark far out, and the centre too.", "Densities of states are of both spins, and are converged to about 5%, except beside narrow peaks and in dips. Those at the Fermi level are averaged over about 0.1 eV, so beside a steep edge they take in its tail.", "The rest of the states lies in shells that aren't named, such as most elements' outer s, or in no orbital, as between the atoms. Most metals' empty p shells aren't projected on, so their neighbours' counts and shares take in part of that weight.", "The remaining notes are on the crystal's structure and ground state.", "r²SCAN puts the magnetic metals Cr, Fe and Co too low in energy beside many of their compounds, so one that has been made can seem unstable, most of all where that element is among its competing phases.", "r²SCAN can give a metal moments that are too large, or that the real one lacks, and can choose the wrong order."], "values": {"filled_shells": {"Mo 4d": {"electrons_per_atom": 5.4, "centre_eV": -3.06, "lower_mark_eV": -5.7, "upper_mark_eV": -0.9}, "Cr 3d": {"electrons_per_atom": 5.1, "centre_eV": -2.39, "lower_mark_eV": -4.4, "upper_mark_eV": -0.8}, "Si 3p": {"electrons_per_atom": 2.9, "centre_eV": -4.3, "lower_mark_eV": -6.0, "upper_mark_eV": -1.6}}, "states_at_the_fermi_level_per_eV_per_atom": 0.48, "mean_states_per_eV_per_atom_in_ranges_from_the_fermi_level": {"−1.5 to 0 eV": 0.67, "−0.3 to 0 eV": 0.48, "0 to 0.3 eV": 0.53, "0 to 1.5 eV": 0.68}, "shares_at_the_fermi_level_percent": {"Mo 4d": 53, "Cr 3d": 32, "Si 3p": 7, "the rest": 8}, "states_at_the_fermi_level_per_eV_per_atom_of_its_element": {"Mo 4d": 0.51, "Cr 3d": 0.61, "Si 3p": 0.13}}, "structure": {"cell": {"a": 4.858, "c": 4.728}, "sites": [["Mo", "4j", 0.253, 0, 0], ["Cr", "2f", 0.5, 0.5, 0.25], ["Si", "2c", 0, 0.5, 0]], "relaxed_in": "r²SCAN", "starting_structure": "a calculated one from the Open Quantum Materials Database"}, "ground_state": {"method": "r²SCAN", "program": "our DFT code", "energy_above_hull_meV_per_atom": 63, "magnetic_order": "antiferromagnetic"}, "notes_on_the_results": {"notes": ["Within 1.5 eV of the Fermi level the density of states, per eV and atom and averaged over about 0.1 eV, is highest (1.46) at the lower end of that range. Within 1.5 eV of the Fermi level it is lowest (0.47) at −0.35 eV."]}, "run_times": {"this_property": ["Our DFT code, r²SCAN single point with density of states (8 atoms, 392 k-points, 14×14×14 k-mesh for the density of states, spin-polarised): 62 s on 16 vCPUs (Intel Xeon)."]}}